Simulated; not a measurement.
{"formula": "Ti4Ni2Zn5", "space_group": "P2/m", "property": "electric field gradients and quadrupole couplings", "method": {"name": "r²SCAN", "program": "our DFT code", "known_error": "In our tests on 74 crystals, none a known magnet or with a U, 83 quadrupole couplings lay typically 10% from the measured ones, but small ones can be far off, and in four salts with nearly degenerate d orbitals Fe's Mössbauer splittings were mostly 1.6 to 3 times too large."}, "notes": ["The gradients are for atoms at rest. Vzz is the tensor's principal value of largest size. A coupling is the size of eQVzz/h, for the isotope's tabulated quadrupole moment Q (Stone, IAEA, INDC(NDS)-0833, 2021). A site's number counts its element's sites in the structure's order.", "The gradient at Ni is less sure than the known error says. In our repeats of gradients over 0.3 × 10²¹ V/m² that passed our other checks, our DFT code's and VASP's sizes differed by over a quarter at 17 of 48 sites of Ni and 12 of 44 of Ir, against 4% of all others.", "The gradients are those of the magnetic state, whose order, uneven filling of the orbitals or slight distortion can give a site a gradient or an asymmetry that the structure's symmetry forbids. Where it makes a site's atoms differ, the largest is given. An NQR line leaves out the hyperfine field of that order, which would split it.", "The remaining notes are on the crystal's structure and ground state.", "r²SCAN can give a metal moments that are too large, or that the real one lacks, and can choose the wrong order."], "caution": "Some of these results are doubtful; see the notes after them.", "structure": {"cell": {"a": 6.641, "b": 2.764, "c": 8.675, "beta": 93.16}, "sites": [["Ti", "2m", 0.243, 0, 0.5467], ["Ti", "2m", 0.3542, 0, 0.1208], ["Ni", "2n", 0.4415, 0.5, 0.3619], ["Zn", "1b", 0, 0.5, 0], ["Zn", "2n", 0.0656, 0.5, 0.2951], ["Zn", "2n", 0.2955, 0.5, 0.8336]], "relaxed_in": "r²SCAN", "starting_structure": "a calculated one from the Alexandria database"}, "values": {"sites": {"Ti1": {"Vzz_1e21_V_per_m2": 1.09, "asymmetry": 0.9, "isotope": "49Ti", "quadrupole_coupling_size_MHz": 6.49, "highest_NQR_line_MHz": 1.27}, "Ti2": {"Vzz_1e21_V_per_m2": 1.11, "asymmetry": 0.43, "isotope": "49Ti", "quadrupole_coupling_size_MHz": 6.64, "highest_NQR_line_MHz": 1.4}, "Ni": {"Vzz_1e21_V_per_m2": 3.13, "asymmetry": 0.77, "isotope": "61Ni", "quadrupole_coupling_size_MHz": 12.3, "highest_NQR_line_MHz": 6.72}, "Zn1": {"Vzz_1e21_V_per_m2": -9.24, "asymmetry": 0.54, "Vzz_axis": "at 64° to its shortest bond (to Zn)", "isotope": "67Zn", "quadrupole_coupling_size_MHz": 27.3, "highest_NQR_line_MHz": 7.78}, "Zn2": {"Vzz_1e21_V_per_m2": -5.52, "asymmetry": 0.72, "Vzz_axis": "at 32° to its shortest bond (to Ni)", "isotope": "67Zn", "quadrupole_coupling_size_MHz": 16.3, "highest_NQR_line_MHz": 4.52}, "Zn3": {"Vzz_1e21_V_per_m2": -4.85, "asymmetry": 0.77, "Vzz_axis": "at 49° to its shortest bond (to Ni)", "isotope": "67Zn", "quadrupole_coupling_size_MHz": 14.3, "highest_NQR_line_MHz": 3.93}}}, "ground_state": {"method": "r²SCAN", "program": "our DFT code", "energy_above_hull_meV_per_atom": 84, "magnetic_order": "ferrimagnetic", "kind_of_order_is_decided_in_this_method": false}, "notes_on_the_results": {"notes": ["At Ti1, Ti2 and Ni, a coarser mesh of k-points may change the gradient by up to a quarter, or by 0.04 × 10²¹ V/m² where it is small.", "Where the asymmetry is near 1, Vzz's sign and axis say little.", "The remaining notes are on the crystal's structure and ground state.", "The magnetic order is undecided, since the lowest states are too close to rank with confidence."]}, "run_times": {"this_property": ["Our DFT code, r²SCAN single point with electric field gradients, 2 runs (11 atoms, spin-polarised): 67 s (540 k-points) and 2.1 min (1,152 k-points) on 16 vCPUs (AMD EPYC)."]}}